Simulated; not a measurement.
{"subject": "AlSb with O on 1.56% of the Sb sites (2.7×10²⁰ cm⁻³)", "series": ["Dopants on 1.56% of the Sb sites of AlSb (2.7×10²⁰ cm⁻³)", "O on Sb in AlSb"], "host": {"name": "AlSb", "space_group": "F-43m", "conventional_vectors_ang": {"a": [6.158, 0.0, 0.0], "b": [0.0, 0.0, 6.158], "c": [0.0, -6.158, 0.0]}, "about": "Its lattice was relaxed beforehand in our DFT code, with r²SCAN+rVV10.", "conduction_edge_at": "0.88 of the way from Γ to X", "valence_edge_at": "Γ"}, "cell": {"about": "One neutral dopant in a periodic cell with the undoped lattice, so the dopants form an ordered array, all of them substitutional, with no pairs, clusters or compensating defects. It doesn't show whether so much can be dissolved, or how much of it would be active in a real sample. In particular, one neutral dopant can't form a negative DX centre by taking another's electron.", "formula": "Al64Sb63O", "nearest_dopants_apart_ang": 17.4, "vectors_ang": [[0.0, 12.316, 12.316], [12.316, 0.0, 12.316], [12.316, 12.316, 0.0]]}, "structure": {"method": "r²SCAN in VASP 6.6.1 (our patched build), on a k-mesh of 3×3×3, through Γ, with our own optimiser. PBEsol first relaxed 6 starts with no symmetry in a cell of 64 atoms: the dopant on its site, with its neighbours moved out or in, with a bond broken in either of two ways, and shaken. r²SCAN then relaxed the lowest few there, each with the symmetry that it nearly had, and the best once more with no symmetry and a bond stretched. The lowest, and up to three others that might be lower at this concentration, were then relaxed in this cell. A form with less symmetry is taken only if it's lower by about 0.03 eV. In r²SCAN, a dopant whose valence differs from the replaced atom's began with a moment, and unless one is given lost it, or was lower without it. A hybrid's own relaxation, which wasn't run, might trap a carrier that this leaves free.", "site": "Sb site, beside 4 Al", "point_group": "3m", "keeps_the_site's_symmetry": false, "dopant's_move_ang": 0.77, "bonds_ang": ["Al 1.917", "Al 1.917", "Al 1.917", "Al 3.500"], "moment_bohr_magnetons": 1.0, "the_replaced_atom's_bonds_ang": ["Al 2.667", "Al 2.667", "Al 2.667", "Al 2.667"], "atoms_near_the_dopant_ang": ["O 0.000 0.000 0.000", "Al -0.858 0.859 1.483", "Al -0.858 -1.483 -0.859", "Al 1.484 0.858 -0.859", "Al 2.021 -2.021 2.021", "Sb -2.599 -0.398 -2.599", "Sb 0.398 2.599 -2.599", "Sb -2.599 2.599 0.398", "Sb 3.348 2.482 0.422", "Sb -2.482 -3.348 0.422", "Sb 0.422 2.482 3.348", "Sb -2.482 -0.422 3.348", "Sb 0.422 -3.348 -2.482", "Sb 3.348 -0.422 -2.482"]}, "lattice_strain": {"method": "r²SCAN in VASP 6.6.1 (our patched build): the doped cell's stress, less the undoped cell's and corrected for the plane waves' cutoff and the forces left on its atoms, over the host's stiffness. This is the strain that would free the cell, to first order, averaged over the dopant's orientations. It includes the free carriers' own effect. The bands below are at the undoped lattice, and the gap's further change is the undoped host's under this strain, in r²SCAN.", "known_error": "Against measured lattices, for 17 dopants in Si, Ge, diamond, GaAs, GaSb and two oxides, the median error in the strain over the dopants' density was 0.25 Å³, or 9%, with every sign right, which passed our check. In those oxides, Nb's in SrTiO₃ was 1% too large, and Sn's in In₂O₃ 37% too small. It has no layered host.", "mean_linear_strain_percent": -0.327, "linear_strain_over_the_dopants'_density_ang3": -12.22, "gap's_further_change_eV": -0.013}, "bands": {"method": "Each method is a self-consistent run in VASP 6.6.1 (our patched build) on the structure above, with a Gaussian smearing of 0.08 eV and no spin–orbit coupling. Our own script unfolds its orbitals by projecting them on the host's Bloch states. A doped cell's band edge is where most of the weight of the host's edge state has gone, so the dopant's own states may lie in the gap beyond it. Where the dopant splits degenerate states, an edge or valley is the mean of those that fold onto one k-point of the cell. Changes are from the same cell with no dopant, and an edge's own shift is against the mean potential at the cores of the host's atoms beyond the dopant's neighbours. A share on an atom is that of the weight within all the atoms' spheres. Carriers count as free where over half of their orbital (or 35%, if that gives a whole number of them) lies on the host's few states nearest the edge, or nearly all on its nearest dozen, and the edge itself holds some. Two filled orbitals that share one such state evenly count as one. The plane waves reach 430 eV, with the PAW files Al_GW, O_GW and Sb_GW. The array folds host states near the conduction edge onto each other, and the dopant's self-consistent potential mixes them. The scattering potential is the root-mean-square matrix element between those that first become nearly level, about 0.02 eV from the edge and 1.02 Å⁻¹ apart, times the cell's volume. Where a second band is nearly level at the same wavevector, the mean includes the element with it too, which may be zero by symmetry. In the Born approximation the rate of scattering between them goes as its square. It isn't a mobility, and says nothing of scattering between other states. It's left out where the dopant mixes them strongly with further levels. Levels are from the doped cell's valence edge, and their ranges are over the k-points that were run. The dopant's own are the states with over a quarter of their weight on it, within the energies that were looked at.", "known_error": "Which of a dopant's carriers are bound, and its own levels, weren't checked against measurements, and one dopant in a cell can't be a mixture of charge states. Mo on 6.25% of In₂O₃'s In sites has no free electrons here in HSE06, though measured Mo-doped films have 2 to 5×10²⁰ cm⁻³. In our tests on F in ZnO and Al in Si, a cutoff of 620 eV with finer grids moved the meta-GGAs' change of gap, Fermi level and mass by at most 1%. For Al in 54 atoms of Si, a finer k-mesh moved HSE06's by 3%, 1% and under 1%. The array's shape matters. For 147 dopants in two shapes of cell, scaled to one concentration, r²SCAN's change of gap differed by a median of 0.012 eV (28% of it), and for one in ten by over 0.04 eV, or more than its own size.", "r²SCAN, a meta-GGA": {"k_mesh": "3×3×3, through Γ", "spin": "It was started with a moment, and the array's moments are all parallel. An edge's level is the two spins' mean.", "outcome": "It gives no free carriers.", "moment_bohr_magnetons": {"cell": 1.0, "in_the_dopant's_sphere": 0.04, "in_its_neighbours'": 0.16}, "undoped_gap_eV": 1.469, "gap_change_eV": 0.018, "conduction_edge": {"shift_eV": 0.01, "weight_kept_percent": 88, "on_the_dopant_percent": 0.2, "minority_spin_over_majority_eV": 0.012}, "valence_edge": {"shift_eV": -0.009, "weight_kept_percent": 78, "on_the_dopant_percent": 0.4, "split_in_the_majority_spin_between": [{"shift_eV": -0.068, "weight_percent": 14}, {"shift_eV": -0.02, "weight_percent": 62}, {"shift_eV": 0.054, "weight_percent": 17}], "minority_spin_over_majority_eV": -0.009}, "gap_between_the_cell's_filled_and_empty_bands_at_the_k_points_run_eV": 0.24, "next_valleys": [{"band": "conduction", "at": "L", "from_the_edge_when_undoped_eV": 0.229, "change_eV": 0.024}, {"band": "conduction", "at": "Γ", "from_the_edge_when_undoped_eV": 0.626, "change_eV": 0.031}], "scattering_potential_for_electrons_eV_ang3": 100.0, "impurity_bands_in_the_gap": [{"spin": "majority", "mean_eV": 0.27, "range_eV": [0.06, 0.33], "filled_percent": 100, "on_the_dopant_percent": 6, "on_its_neighbours_percent": 24, "can_hold_electrons": 1}, {"spin": "minority", "mean_eV": 0.94, "range_eV": [0.57, 1.08], "filled_percent": 0, "on_the_dopant_percent": 8, "on_its_neighbours_percent": 23, "can_hold_electrons": 1}, {"spin": "majority", "mean_eV": 1.31, "range_eV": [1.08, 1.46], "filled_percent": 0, "on_the_dopant_percent": 4, "on_its_neighbours_percent": 27, "can_hold_electrons": 1}], "energies_looked_at_eV": [-1.2, 2.9], "notes": ["The cell's own gap is narrower than that between these edges, since other states lie between them."]}, "TASK, a meta-GGA made for band gaps": {"k_mesh": "3×3×3, through Γ", "spin": "It was started with a moment, and the array's moments are all parallel. An edge's level is the two spins' mean.", "outcome": "It gives no free carriers.", "moment_bohr_magnetons": {"cell": 1.0, "in_the_dopant's_sphere": 0.03, "in_its_neighbours'": 0.21}, "undoped_gap_eV": 2.083, "gap_change_eV": 0.018, "conduction_edge": {"shift_eV": 0.001, "weight_kept_percent": 85, "on_the_dopant_percent": 0.3, "split_in_the_majority_spin_between": [{"shift_eV": -0.014, "weight_percent": 84}, {"shift_eV": 0.237, "weight_percent": 7}], "minority_spin_over_majority_eV": 0.03}, "valence_edge": {"shift_eV": -0.017, "weight_kept_percent": 86, "on_the_dopant_percent": 0.3, "split_in_the_majority_spin_between": [{"shift_eV": -0.025, "weight_percent": 86}, {"shift_eV": 0.214, "weight_percent": 7}], "minority_spin_over_majority_eV": 0.016}, "gap_between_the_cell's_filled_and_empty_bands_at_the_k_points_run_eV": 0.858, "next_valleys": [{"band": "conduction", "at": "L", "from_the_edge_when_undoped_eV": 0.373, "change_eV": 0.017}, {"band": "conduction", "at": "Γ", "from_the_edge_when_undoped_eV": 0.956, "change_eV": 0.012}], "conduction_band_at_the_level_that_one_electron_for_each_dopant_would_reach": {"slope_over_the_undoped_band's": 0.88, "at_each_pair_of_k_points": [0.82, 0.92], "with_only_the_seven_nearest_put_down_to_the_array": 0.83, "with_the_array's_own_slowing": 0.73, "weight_kept_percent": 69, "on_the_dopant_percent": 0.7, "mostly_in_its_shell": "p", "on_the_replaced_atom_when_undoped_percent": 0.9}, "scattering_potential_for_electrons_eV_ang3": 130.0, "impurity_bands_in_the_gap": [{"spin": "majority", "mean_eV": 0.38, "range_eV": [0.23, 0.42], "filled_percent": 100, "on_the_dopant_percent": 6, "on_its_neighbours_percent": 26, "can_hold_electrons": 1}, {"spin": "minority", "mean_eV": 1.63, "range_eV": [1.28, 1.79], "filled_percent": 0, "on_the_dopant_percent": 8, "on_its_neighbours_percent": 24, "can_hold_electrons": 1}, {"spin": "majority", "mean_eV": 1.88, "range_eV": [1.65, 2.05], "filled_percent": 0, "on_the_dopant_percent": 5, "on_its_neighbours_percent": 26, "can_hold_electrons": 1}], "energies_looked_at_eV": [-1.1, 3.6], "notes": ["The cell's own gap is narrower than that between these edges, since other states lie between them."]}, "LAK, a meta-GGA made for gaps and bonding": {"k_mesh": "3×3×3, through Γ", "spin": "It was started with a moment, and the array's moments are all parallel. An edge's level is the two spins' mean.", "outcome": "It gives no free carriers.", "moment_bohr_magnetons": {"cell": 1.0, "in_the_dopant's_sphere": 0.04, "in_its_neighbours'": 0.17}, "undoped_gap_eV": 1.644, "gap_change_eV": 0.032, "conduction_edge": {"shift_eV": 0.012, "weight_kept_percent": 88, "on_the_dopant_percent": 0.2, "minority_spin_over_majority_eV": 0.012}, "valence_edge": {"shift_eV": -0.02, "weight_kept_percent": 79, "on_the_dopant_percent": 0.4, "split_in_the_majority_spin_between": [{"shift_eV": -0.064, "weight_percent": 18}, {"shift_eV": -0.018, "weight_percent": 62}, {"shift_eV": 0.087, "weight_percent": 14}], "minority_spin_over_majority_eV": 0.017}, "gap_between_the_cell's_filled_and_empty_bands_at_the_k_points_run_eV": 0.445, "next_valleys": [{"band": "conduction", "at": "L", "from_the_edge_when_undoped_eV": 0.216, "change_eV": 0.025}, {"band": "conduction", "at": "Γ", "from_the_edge_when_undoped_eV": 0.706, "change_eV": null}], "scattering_potential_for_electrons_eV_ang3": 100.0, "impurity_bands_in_the_gap": [{"spin": "majority", "mean_eV": 0.28, "range_eV": [0.11, 0.33], "filled_percent": 100, "on_the_dopant_percent": 6, "on_its_neighbours_percent": 26, "can_hold_electrons": 1}, {"spin": "minority", "mean_eV": 1.13, "range_eV": [0.77, 1.28], "filled_percent": 0, "on_the_dopant_percent": 8, "on_its_neighbours_percent": 24, "can_hold_electrons": 1}, {"spin": "majority", "mean_eV": 1.45, "range_eV": [1.22, 1.61], "filled_percent": 0, "on_the_dopant_percent": 4, "on_its_neighbours_percent": 27, "can_hold_electrons": 1}], "energies_looked_at_eV": [-1.0, 3.1], "notes": ["The cell's own gap is narrower than that between these edges, since other states lie between them."]}, "no_result": {"HSE06": "It wasn't run in this cell."}, "agreement": "The methods agree on the number of free carriers. At the undoped lattice the gap widens in r²SCAN, TASK and LAK."}, "run_times": ["PBEsol relaxation of a doped cell in VASP, 6 runs (64 atoms): 234 to 476 s each on 8 vCPUs (AMD EPYC).", "r²SCAN relaxation of a doped cell in VASP, 4 runs (64 to 128 atoms): 384 to 7,685 s each on 32 vCPUs (AMD EPYC, Intel Xeon).", "r²SCAN bands of the doped cell in VASP (128 atoms): 4,440 s on 32 vCPUs (AMD EPYC).", "r²SCAN bands of the undoped cell in VASP (128 atoms): 2,630 s on 32 vCPUs (AMD EPYC).", "TASK bands of the doped cell in VASP (128 atoms): 4,885 s on 32 vCPUs (Intel Xeon).", "TASK bands of the undoped cell in VASP (128 atoms): 1,789 s on 32 vCPUs (Intel Xeon).", "LAK bands of the doped cell in VASP (128 atoms): 6,538 s on 32 vCPUs (AMD EPYC).", "LAK bands of the undoped cell in VASP (128 atoms): 1,656 s on 32 vCPUs (Intel Xeon).", "r²SCAN stress of the doped cell in VASP (128 atoms): 6,634 s on 32 vCPUs (AMD EPYC).", "r²SCAN stress of the undoped cell in VASP (128 atoms): 2,093 s on 32 vCPUs (Intel Xeon)."]}